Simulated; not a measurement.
{"formula": "Y3ScO6", "space_group": "Cmc2_1", "property": "point defect", "of": {"defect": "O vacancy", "site": ["O", "8b", 0.1608, 0.0147, 0.2743]}, "method": {"name": "DD-RSH-CAM supercell at one k-point, with the atoms held where r²SCAN left them after a search in PBEsol, and corrected for its size, with a higher spin's energy counted from its closed shell's by a second code", "program": "VASP 6.6.1, with our DFT code for the band gap and the permittivities, our DFT code for the energy of a higher spin against its closed shell, and pydefect 0.10.1 for the correction", "known_error": "Seven anion vacancies' levels were 0.2 eV from measured ones on average. None of those checks against measurement had a state whose energy was counted from its closed shell's by a second code, as one is here."}, "notes": ["The remaining notes are on the crystal's structure and ground state.", "The gap in r²SCAN is typically 20 to 30% too narrow, by our tests."], "caution": "Some of these results are doubtful; see the notes after them.", "values": {"host_band_gap_eV": 6.78, "stable_charges": [2, 1, 0, -1, -2], "transition_levels": [{"charges": "+2/+1", "above_valence_band_eV": 4.4, "below_conduction_band_eV": 2.37}, {"charges": "+1/0", "above_valence_band_eV": 5.12, "below_conduction_band_eV": 1.66}, {"charges": "0/-1", "above_valence_band_eV": 5.94, "below_conduction_band_eV": 0.84}, {"charges": "-1/-2", "above_valence_band_eV": 6.5, "below_conduction_band_eV": 0.28}]}, "structure": {"cell": {"a": 8.909, "b": 10.938, "c": 5.533}, "sites": [["Y", "4a", 0, 0.1028, 0], ["Y", "8b", 0.1998, 0.3874, 0.053], ["Sc", "4a", 0, 0.3388, 0.57], ["O", "4a", 0, 0.2775, 0.2254], ["O", "4a", 0, 0.4825, 0.8346], ["O", "8b", 0.1557, 0.2477, 0.7494], ["O", "8b", 0.1608, 0.0147, 0.2743]], "relaxed_in": "r²SCAN", "starting_structure": "a calculated one from the Alexandria database"}, "ground_state": {"method": "r²SCAN", "program": "our DFT code", "energy_above_hull_meV_per_atom": 66, "magnetic_order": "none"}, "notes_on_the_results": {"notes": ["Charges from +2 to −2 were calculated, in a supercell of 80 atoms whose images lie 10.5 Å apart. There, at one mean-value k-point, away from Γ, VASP relaxed twelve defect structures with PBEsol, and then, with r²SCAN, the best at each charge that the defect held. A relaxation stops, often at its first step in the second functional, once it is predicted to gain under 4 meV more in the first or 8 meV in the second, and that gain is counted. One that runs out of steps may have up to 50 meV left. The size correction (after Kumagai and Oba) uses a static permittivity of 14.4 to 17.9 by axis. Of three sites it is on the one that is lowest at a charge of +2, by 0.61 and 0.66 eV in PBEsol. Its other charges were started only there, and on another site its levels may differ. Of the four sites that O has, only three were calculated.", "VASP then ran DD-RSH-CAM on five of the defect's structures and on the perfect cell, with the atoms held. Those are the states that were stable in r²SCAN or might become so, and the hybrid hasn't tested any other charge. The valence-band top is the perfect cell's highest level, moved by r²SCAN's step from its k-point to the true top, and the gap of 6.8 eV is DD-RSH-CAM's by our DFT code. DD-RSH-CAM's share of exact exchange falls from 100% at short range to 25% at long range, which is the inverse of the crystal's electronic permittivity, and is half way between at 0.3 Å.", "As the Fermi level rises through the gap, the defect's charge goes from +2 to +1, then 0, then −1, then −2. (+2/+1) lies 4.40 eV above the valence-band top and 2.37 eV below the conduction-band bottom. (+1/0) lies 5.12 eV above the valence-band top and 1.66 eV below the conduction-band bottom. (0/−1) lies 5.94 eV above the valence-band top and 0.84 eV below the conduction-band bottom. (−1/−2) lies 6.50 eV above the valence-band top and 0.28 eV below the conduction-band bottom.", "Counting from the valence-band top, the study from r²SCAN's energies, in HSE06's gap of 5.4 eV, has (+2/+1) at 3.46 eV; (+1/0) at 4.29 eV; (0/−1) at 4.82 eV; (−1/−2) at 5.36 eV. That puts (+2/+1) 1.93 eV, (+1/0) 1.10 eV, (0/−1) 0.57 eV and (−1/−2) 0.03 eV below HSE06's conduction-band bottom.", "At a charge of +2, its 4 nearest Y (at first 2.23 to 2.30 Å away) move about 0.25 Å outwards. At a charge of +1, with one unpaired electron and 74% of the atoms' spin on four Y, its 4 nearest Y (at first 2.23 to 2.30 Å away) move about 0.1 Å outwards. At a charge of 0, its 4 nearest Y (at first 2.23 to 2.30 Å away) move about 0.05 Å outwards. At a charge of −1, with one unpaired electron and 67% of the atoms' spin on two Y and two Sc, its 4 nearest Y (at first 2.23 to 2.30 Å away) move about 0.05 Å outwards. At a charge of −2, with two unpaired electrons and 55% of the atoms' spin on two Y and two Sc, its 4 nearest Y (at first 2.23 to 2.30 Å away) move by under 0.05 Å on average.", "Where a closed shell's last filled and first empty orbitals lay close in energy and were at least partly localised, our DFT code relaxed it in r²SCAN both without spin and as a triplet. For the charge of −2, where they lay 0.33 eV apart, the triplet was then relaxed in VASP too, and there it lies 0.01 eV higher than the closed shell. So the spin at −2 is unsure in r²SCAN. Our DFT code then ran DD-RSH-CAM on both spins, each held at its own structure in r²SCAN. The higher spin's energy is VASP's for the closed shell plus our DFT code's difference, and its atoms' spins are our DFT code's, by Hirshfeld's partition. In DD-RSH-CAM the triplet at −2 is 0.06 eV lower than the closed shell, and takes its place. That is too near for DD-RSH-CAM to settle the spin. No state with opposed spins and no net moment was sought.", "That near the conduction-band bottom, and at so high a charge, (−1/−2) may not lie in the gap at all, given the error of the correction for the cell's size.", "Each charge's spin was chosen at a k-point that splits degenerate levels, and in PBEsol unless another came close there or a triplet was run as above, so a higher one may be the true one.", "In the study in r²SCAN, the last electron at a charge of −2 is bound hardly more deeply, if at all, than one that traps itself in the perfect crystal, which gains 0.38 eV with its self-interaction avoided. So it may belong or pass to the host, and that charge may not be stable. In our tests on nine oxides of Zn, Cd or main-group metals, DD-RSH-CAM's gap was always wider than the measured one, by 0.7 eV on average. So this gap may be too wide, and levels may lie nearer one edge or both than is given.", "The remaining notes are on the crystal's structure and ground state.", "The crystal lies 66 meV per atom above another structure of this formula, one built by analogy with a form of Ho₃ScO₆, in space group R-3."]}, "run_times": {"this_property": ["Our DFT code, r²SCAN DFPT permittivity and Born charges with their ground state (20 atoms, 36 k-points, further k-points of its own for the field's response): 12 s on 16 vCPUs (AMD EPYC).", "Our DFT code, RPA@r²SCAN dielectric matrix at one q-point with its ground state (20 atoms, 2 k-points, 1,125 empty bands, 150 eV screening cutoff): 34 s on 16 vCPUs (AMD EPYC).", "Our DFT code, DD-RSH-CAM single point (20 atoms, 36 k-points): 89 s on 16 vCPUs (AMD EPYC).", "Our DFT code, DD-RSH-CAM's screened stand-in single point with band energies (20 atoms, 36 k-points, bands at 3 k-points): 1.9 min on 16 vCPUs (AMD EPYC).", "Our DFT code, r²SCAN single point (20 atoms, 36 k-points): 12 s on 4 vCPUs (AMD EPYC).", "Our DFT code, HSE06 single point with band energies (20 atoms, 36 k-points, bands at 3 k-points): 87 s on 16 vCPUs (AMD EPYC).", "Our DFT code, r²SCAN single point with band energies (20 atoms, 64 k-points, bands at 4 k-points): 14 s on 4 vCPUs (AMD EPYC).", "Our DFT code, r²SCAN DFPT Γ-point phonons, permittivity and Born charges with their ground state (20 atoms, 36 k-points, further k-points of its own for the field's response): 52 s on 16 vCPUs (AMD EPYC).", "pydefect, finite-size charge corrections, 21 runs: 2 to 3 s each on 4 vCPUs, summing to 51 s.", "Our DFT code, r²SCAN relaxation of a supercell's atoms, to compare its spins, 2 runs (79 atoms, 1 k-point): 67 s (2 steps) and 5.6 min (spin-polarised, 4 steps) on 4 vCPUs (Intel Xeon).", "Our DFT code, DD-RSH-CAM single point of a supercell, to compare its spins, 2 runs (79 atoms, 1 k-point): 4.0 min and 21 min (spin-polarised) on 4 vCPUs (Intel Xeon).", "Its runs, timed or not, include those on the perfect crystal, and the semilocal search for the defect's structures."]}}